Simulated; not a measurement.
{"formula": "As2Te3", "space_group": "C2/m", "property": "a dopant's or impurity's charge states, levels and formation energy", "of": {"defect": "K on As's site", "site": ["As", "4i", 0.1175, 0, 0.4386]}, "series": ["Guests on As's site in As2Te3 (C2/m)", "K on As's site in different crystals"], "results": {"r²SCAN+rVV10": {"method": {"name": "r²SCAN+rVV10 supercell at one k-point, searched from several starting structures in PBEsol, corrected for its size, and set against HSE06's band edges, with the energies of the states that are stable or nearly so from a larger supercell of 100 atoms at four k-points", "program": "VASP 6.6.1 for the supercells and the alignment of the band edges, and our DFT code for the host's permittivities, gap in HSE06 and competing phases, with our own scripts for the search, the relaxations and the size correction", "known_error": "As it's run here, against 16 measured levels of s and p elements on a site (12 in Si or Ge), this method was 0.09 eV off on average, or 7% of the gap (34% at worst), where guessing mid-gap is 31% off. That passed our mark. It gave no value for 2 more. For impurities of all sorts it missed our pass mark in Ge, since it lacked over a fifth of the levels and it often mistook the change from one guest to another: 29 levels were 24% of the gap off on average, and mostly too high. The tests of the method as it's run here weren't blind: the calculation, and our rules for which values count, were refined after results on those cases had been seen, though nothing was fitted to them. Formation energies were checked only for 8 interstitial 3d metals in Si, and were 0.43 eV (16%) from measured ones on average, and mostly too low.", "formation_energies": "They are VASP's, all shifted by under 0.01 eV, which is our DFT code's difference from it on single points at a charge of −2, each with its own elements. That is because VASP's PAW files here are lighter."}, "values": {"host_band_gap_in_HSE06_eV": 0.76, "stable_charges": [0, -2], "further_charges_may_be_stable": true, "transition_levels": [{"charges": "0/-2", "above_valence_band_eV": 0.22, "below_conduction_band_eV": 0.54}], "formation_energy_with_fermi_level_at_valence_band_top_eV": {"0": 1.3, "-2": 1.74}, "formation_energy_with_fermi_level_in_mid_gap_eV": 0.98, "growth_for_these_energies": {"favours_the_defect": "most", "chemical_potentials_from_elements_at_0_K_eV": {"K": -2.15, "As": 0.0}, "in_equilibrium_with": ["elemental As", "solid K₂Te₅ (structure by analogy)"]}}, "bader_charges": {"method": "Bader's partition of r²SCAN+rVV10's density in our DFT code, on VASP's structures and spins, in units of e. They are usually much smaller than formal charges.", "by_the_cell's_charge": {"0": {"guest": 0.76, "atom_that_it_replaces": 0.08, "nearest_neighbours": [{"element": "As", "count": 1, "mean_charge": 0.03, "in_the_perfect_crystal": 0.08}, {"element": "Te", "count": 6, "mean_charge": -0.2, "in_the_perfect_crystal": -0.07}]}, "−2": {"guest": 0.73, "atom_that_it_replaces": 0.08, "nearest_neighbours": [{"element": "As", "count": 1, "mean_charge": 0.0, "in_the_perfect_crystal": 0.08}, {"element": "Te", "count": 7, "mean_charge": -0.25, "in_the_perfect_crystal": -0.08}]}}}, "second_code": {"method": "Our DFT code repeated the stable states in r²SCAN+rVV10 as single points on VASP's structures and spins, with its own PAW files and its own energies of the elements. It then searched each for a lower electronic state, with the spin free and the atoms held. The structures, the band edges, any change in a larger supercell and any hydrogen-like estimate are taken from the first calculation, so those aren't checked.", "levels_above_valence_band": {"(0/−2)": {"VASP_eV": 0.22, "dft_eV": 0.22, "difference_as_percent_of_the_gap": 0.0}}, "formation_energy_from_the_elements_in_mid_gap": {"VASP_eV": -1.17, "dft_eV": -1.17, "difference_as_percent": 0.1}, "search_by_charge": {"0": "It found no state more than 0.05 eV lower.", "−2": "It found no state more than 0.05 eV lower."}}}, "HSE06": {"method": {"name": "HSE06 supercell at one k-point, with the atoms relaxed from where r²SCAN+rVV10 left them after a search in PBEsol, and corrected for its size, with r²SCAN+rVV10's changes of energy in a larger supercell of 100 atoms at four k-points", "program": "Our DFT code, after the semilocal runs in VASP 6.6.1, with our own scripts for the search, the relaxations and the size correction", "known_error": "As it's run here, against 18 measured levels of s and p elements on a site (13 in Si or Ge), this method was 0.08 eV off on average, or 9% of the gap (36% at worst), and mostly too high, where guessing mid-gap is 32% off. That passed our mark. For impurities of all sorts it missed our pass mark in Ge, since it lacked over a fifth of the levels and it often mistook the change from one guest to another: 30 levels were 24% of the gap off on average, and mostly too high. The tests of the method as it's run here weren't blind: the calculation, and our rules for which values count, were refined after results on those cases had been seen, though nothing was fitted to them."}, "values": {"host_band_gap_eV": 0.73, "stable_charges": [0, -2], "further_charges_may_be_stable": true, "transition_levels": [{"charges": "0/-2", "above_valence_band_eV": 0.22, "below_conduction_band_eV": 0.51}]}}, "DD-RSH-CAM": {"method": {"name": "DD-RSH-CAM supercell at one k-point, with the atoms relaxed from where r²SCAN+rVV10 left them after a search in PBEsol, and corrected for its size, with r²SCAN+rVV10's changes of energy in a larger supercell of 100 atoms at four k-points", "program": "Our DFT code, after the semilocal runs in VASP 6.6.1, with our own scripts for the search, the relaxations and the size correction", "known_error": "As it's run here, against 16 measured levels of s and p elements on a site (13 in Si or Ge), this method was 0.10 eV off on average, or 10% of the gap (42% at worst), and mostly too high, where guessing mid-gap is 31% off. That passed our mark. It gave no value for 2 more. For impurities of all sorts it missed our pass mark in Ge, since it lacked over a fifth of the levels and it often mistook the change from one guest to another: 30 levels were 23% of the gap off on average, and mostly too high. The tests of the method as it's run here weren't blind: the calculation, and our rules for which values count, were refined after results on those cases had been seen, though nothing was fitted to them."}, "values": {"host_band_gap_eV": 0.6, "stable_charges": [0, -2], "further_charges_may_be_stable": true, "transition_levels": [{"charges": "0/-2", "above_valence_band_eV": 0.18, "below_conduction_band_eV": 0.43}]}}}, "formation_energy_from_the_elements_in_mid_gap": {"about": "The guest comes from its element at 0 K, and any atom that it replaces returns to its own, so no compound limits their chemical potentials. The Fermi level is in the middle of HSE06's gap, and each method has its own lowest charge there. The elements have r²SCAN's structures and magnetic orders in each method, but for weak moments and moves worth under 0.05 eV, and any change that r²SCAN found in a larger supercell is added in each. Unless it's noted otherwise, the r²SCAN and rev-vdW-DF2 values are VASP's, shifted by our DFT code's difference from it on single points in r²SCAN. The HSE06 value comes from the same code and supercells as its levels, with no dispersion forces. The rev-vdW-DF2 value comes from single points in VASP on r²SCAN's structures and spins, at each charge within 0.5 eV of the lowest in r²SCAN. HSE06's and rev-vdW-DF2's formation energies haven't been checked against measurements.", "r²SCAN+rVV10": {"program": "VASP, shifted towards our DFT code", "charge": -2, "energy_eV": -1.17}, "HSE06": {"program": "our DFT code", "charge": -2, "energy_eV": -0.98, "by_charge_with_fermi_level_at_valence_band_top_eV": {"0": -0.69, "−2": -0.25}}, "rev-vdW-DF2": {"program": "VASP, shifted towards our DFT code", "charge": -2, "energy_eV": -0.81}, "agreement": {"on_the_sign": "they agree", "spread_eV": 0.36, "spread_as_percent_of_the_mean_size": 36}}, "explaining_quantities": {"about": "These are for the first supercell, and the charges that came out stable, except those whose energy is only an estimate. Each functional relaxes from the last one's structure, and stops once it's predicted to gain under 8 meV more (16 in r²SCAN, after its first step), so distances may be a few hundredths of an Å off its own minimum, or still the last one's. One k-point can split bonds that should be equal, by as much as 6% for a soft centre in a narrow gap, and so a splitting of that size doesn't show a real distortion. A guest's move off its site may be false too. Orbitals are Kohn–Sham ones at the supercell's one k-point, which misses the band edges, and count from that functional's own valence-band top with no correction for the cell's charge, so they aren't transition levels. The nearest atoms needn't all be bonded.", "host_band_edges_on_r²SCAN+rVV10's_structure_with_the_mean_potentials_aligned": {"r²SCAN+rVV10": {"valence_band_top_eV": 0.0, "conduction_band_bottom_eV": 0.52}, "HSE06": {"valence_band_top_eV": -0.15, "conduction_band_bottom_eV": 0.61}}, "host_static_permittivity_in_r²SCAN_principal_values": [21.2, 119.8, 139.8], "r²SCAN+rVV10": {"moments_and_shares": "within VASP's atomic spheres", "nearest_atoms_of_the_replaced_atom_Å": {"Te": [2.61, 2.69, 2.7]}, "by_charge": {"0": {"nearest_atoms_Å": {"Te": [3.27, 3.31, 3.78, 3.78], "As": [3.43, 4.02, 4.03]}, "guest_off_its_site_Å": 0.62, "largest_move_of_a_host_atom_Å": 1.41, "the_cell's_moment_μB": 0, "highest_filled_orbital": {"eV": -0.03, "percent_on_the_guest": 1}, "lowest_empty_orbital": {"eV": 0.78, "percent_on_the_guest": 0}}, "-2": {"nearest_atoms_Å": {"Te": [3.31, 3.31, 3.31, 3.49, 3.49]}, "guest_off_its_site_Å": 0.93, "largest_move_of_a_host_atom_Å": 0.26, "the_cell's_moment_μB": 0, "highest_filled_orbital": {"eV": -0.09, "percent_on_the_guest": 1}, "lowest_empty_orbital": {"eV": 0.68, "percent_on_the_guest": 0}}}}, "HSE06": {"moments_and_shares": "Hirshfeld's and Voronoi's, in our DFT code", "nearest_atoms_of_the_replaced_atom_Å": {"Te": [2.59, 2.68, 2.69]}, "by_charge": {"0": {"nearest_atoms_Å": {"Te": [3.31, 3.31, 3.78, 3.78], "As": [3.41, 4.04, 4.04]}, "guest_off_its_site_Å": 0.65, "largest_move_of_a_host_atom_Å": 1.48, "the_cell's_moment_μB": 0, "highest_filled_orbital": {"eV": -0.08, "percent_on_the_guest": 2}, "lowest_empty_orbital": {"eV": 1.08, "percent_on_the_guest": 0}}, "-2": {"nearest_atoms_Å": {"Te": [3.32, 3.32, 3.33, 3.33, 3.52, 3.52]}, "guest_off_its_site_Å": 0.91, "largest_move_of_a_host_atom_Å": 0.26, "the_cell's_moment_μB": 0, "highest_filled_orbital": {"eV": -0.13, "percent_on_the_guest": 1}, "lowest_empty_orbital": {"eV": 0.96, "percent_on_the_guest": 0}}}}, "DD-RSH-CAM": {"moments_and_shares": "Hirshfeld's and Voronoi's, in our DFT code", "nearest_atoms_of_the_replaced_atom_Å": {"Te": [2.6, 2.69, 2.69]}, "by_charge": {"0": {"nearest_atoms_Å": {"Te": [3.32, 3.32, 3.78, 3.79], "As": [3.44, 4.03, 4.03]}, "guest_off_its_site_Å": 0.63, "largest_move_of_a_host_atom_Å": 1.44, "the_cell's_moment_μB": 0, "highest_filled_orbital": {"eV": -0.05, "percent_on_the_guest": 2}, "lowest_empty_orbital": {"eV": 0.92, "percent_on_the_guest": 0}}, "-2": {"nearest_atoms_Å": {"Te": [3.32, 3.32, 3.33, 3.33, 3.51, 3.51]}, "guest_off_its_site_Å": 0.91, "largest_move_of_a_host_atom_Å": 0.29, "the_cell's_moment_μB": 0, "highest_filled_orbital": {"eV": -0.11, "percent_on_the_guest": 1}, "lowest_empty_orbital": {"eV": 0.82, "percent_on_the_guest": 1}}}}}, "structure": {"host": {"relaxed_in": "r²SCAN+rVV10", "relaxed_by": "our DFT code", "cell": {"a": 14.613, "b": 4.022, "c": 9.989, "beta": 94.73}, "sites": [["As", "4i", 0.1175, 0, 0.4386], ["As", "4i", 0.2951, 0, 0.8586], ["Te", "4i", 0.1283, 0, 0.9679], ["Te", "4i", 0.2785, 0, 0.3361], ["Te", "4i", 0.4653, 0, 0.7121]], "starting_structure": "a measured one from the Crystallography Open Database"}, "defect_in_r²SCAN+rVV10": {"supercell_vectors_Å": [[-0.856, 0.0, 9.952], [7.307, -10.054, 0.024], [7.307, 10.054, 0.024]], "the_16_nearest_atoms_from_the_guest_by_charge_Å": {"0": [["Te", 1.92, -2.02, 1.71], ["Te", 1.92, 2.03, 1.7], ["Te", -1.18, -2.1, -2.26], ["Te", -1.17, 2.11, -2.26], ["As", -3.32, 0.01, 0.85], ["Te", -2.21, -1.99, 2.32], ["Te", -2.21, 2.01, 2.32], ["As", -0.2, -3.96, -0.7], ["As", -0.19, 3.97, -0.7], ["Te", 3.95, 0.02, -1.43], ["As", 1.5, -2.03, -3.51], ["As", 1.5, 2.05, -3.51], ["As", 2.51, 0.0, 3.78], ["Te", -0.09, 0.0, 4.6], ["Te", 2.36, -3.91, -1.42], ["Te", 2.37, 3.92, -1.43]], "-2": [["As", -3.08, 0.0, 0.7], ["Te", 2.06, 2.06, 1.53], ["Te", 2.06, -2.06, 1.53], ["Te", -0.72, 2.09, -2.46], ["Te", -0.72, -2.1, -2.46], ["Te", 2.83, 0.0, -1.73], ["Te", -1.86, -2.01, 2.16], ["Te", -1.86, 2.01, 2.17], ["As", 0.19, 4.01, -0.95], ["As", 0.19, -4.02, -0.95], ["As", 1.98, -1.88, -3.48], ["As", 1.98, 1.88, -3.49], ["As", 2.76, 0.0, 3.59], ["Te", 0.22, -0.01, 4.55], ["As", -2.79, 4.03, 0.69], ["As", -2.79, -4.04, 0.69]]}}}, "notes": {"on all the methods": ["Charges from +1 to −2 were calculated, in a supercell of 50 atoms whose images lie 10.0 Å apart. There, at one mean-value k-point, away from Γ, VASP relaxed 71 defect structures with PBEsol, and then, with r²SCAN+rVV10, the best at each charge that the defect held. A relaxation stops, often at its first step in the second functional, once it is predicted to gain under 4 meV more in the first or 8 meV in the second (16 after its first step), and that gain is counted. One that runs out of steps may have up to 50 meV left. The size correction (after Kumagai and Oba) uses a static permittivity of 21 to 140 by axis. Of the structures in PBEsol, 20 began from random distortions on the reported site, at charges of +1, 0 and −2, and three of these came to no usable end. Where PBEsol left other forms near the best there, the lowest few were relaxed in r²SCAN+rVV10 too. Last, four in PBEsol began from the best structure of a nearby charge. That stage found no clearly lower state that is counted. Since the first supercell's size can decide between close structures, four more of them, at charges of 0 and −2, were relaxed in r²SCAN+rVV10 in a larger one too. No clearly lower state came of that. Each of two sites of As had its own search through the charges. The numbers here are for the site As1, on which the defect costs least in r²SCAN+rVV10, to within 0.05 eV, at a charge of 0.", "The levels on the other site are only for information, and are from r²SCAN+rVV10's energies in the first supercell, counted from HSE06's valence-band top. On As2 it costs 0.49 eV more in mid-gap, and has (0/−2) unsettled at 0.44 eV, though that isn't settled. On As2 the levels aren't settled, since at a charge of −1 and −2 a rearrangement reached the far half of the cell. Started from the same rearrangement, the perfect supercell gains nothing that matters in PBEsol, so the rearrangement is the defect's own, and reaches too far for this cell. So a lower state on another site may have been missed.", "This K has no valence electron left to give once the defect's charge is −2, so at 0 the further holes are on the host's atoms.", "At a charge of 0 the larger supercell changed the energy by far more than is usual, so the two cells may have relaxed to different structures, and the energies and levels there are less sure.", "Only the nearest neighbours are listed, so longer bonds may be left out.", "An element's sites are numbered in the order in which the structure lists them.", "Every value leaves out spin–orbit coupling, which in r²SCAN+rVV10 narrows the host's gap by 0.14 eV (26%).", "The host was relaxed with its symmetry kept. On a coarser k-mesh that both codes took, VASP's gap with the supercell's PAW files differs from our DFT code's in HSE06 by −0.042 eV (−5.5%), and in DD-RSH-CAM by −0.019 eV (−3.1%). The conduction-band bottom is set by our DFT code's gap, so depths below it from VASP's cells would change by as much against VASP's own.", "DD-RSH-CAM's share of exact exchange comes from the electronic permittivity in r²SCAN, and wasn't made self-consistent. Fitted to the screening in the random-phase approximation on r²SCAN's bands, its inverse range is 1.20 Å⁻¹.", "The search can still miss a lower structure. In 91 settled defects of a random sample, twelve further random starting structures at each charge that they held lowered the least energy at some Fermi level by over 0.1 eV in 11, in r²SCAN's first supercell. The median of those falls was 0.4 eV (17% of the gap), and the largest 1.9 eV. Counting unstable charges too, 27 of 424 states fell by over 0.1 eV. This record's values include no such further random structures.", "To scale any error here, 0.1 eV is 13% of this crystal's gap in HSE06. The tests and other runs of ours that the methods' notes cite mostly used earlier builds of the programs."], "on r²SCAN+rVV10": ["Aligned by the mean electrostatic potential, HSE06's valence-band top lies 0.15 eV below r²SCAN+rVV10's, and its conduction-band bottom 0.09 eV above r²SCAN+rVV10's, whose gap is 0.52 eV with the supercell's settings. Unless it is said below, a deep level stays put while those edges move, so its depth changes by that edge's shift.", "With r²SCAN+rVV10, VASP also relaxed the states that are stable or nearly so in a larger supercell, of 100 atoms whose images lie 14.6 Å apart, and corrected them likewise. That changed their energies by +0.62 eV at 0 and +0.30 eV at −2. In that cell they and the perfect crystal were last relaxed with four k-points in place of one, which by itself changed their energies by up to 0.04 eV. The results include those changes, while the structures are the first cell's. Any other charge takes the change of the nearest one that was repeated. Counting from the valence-band top, the first cell alone gave (0/−2) at 0.38 eV. A still larger cell might move (0/−2) and the formation energy by up to as much again, either way.", "The level (0/−2) takes more than one electron at once (negative U), and there the charge −1 lies 0.22 eV higher by a hydrogen-like estimate.", "At a charge of 0 at least one starting structure didn't settle, or moved atoms too far out for this cell, and is left out. The search stops at a charge of +1, though the defect may have more electrons to lose. So a level may be missing, and the formation energy too high where the Fermi level is low. Runs beyond it were made, but some didn't settle or moved atoms too far out for this cell.", "These further numbers aren't settled. A state at a charge of +1 isn't counted, since a carrier is too loosely held for this method to be trusted on its energy. If it is counted, then by r²SCAN+rVV10's own states, at +1, 0 and −2, (+1/0) lies 0.01 eV above the valence-band top. A carrier in a wide orbital is counted from its band edge there, and moves with it from r²SCAN to HSE06. The energy of so spread a hole depends on the cell. At its one k-point, the perfect crystal's highest filled level lies 0.14 eV below the valence-band top.", "The chemical potentials rest on energies at 0 K in r²SCAN+rVV10, by our DFT code, of the elements, the host and any competing phases, each relaxed within its symmetry and searched for lower magnetic states in small cells. Those phases were picked from lists of known and predicted crystals by earlier calculations and learned potentials' estimates, so one may have been missed. Unmeasured cells that seem to be only the host with a little of the guest weren't counted.", "The potentials depend on a compound of which our lists have no measured structure. If it isn't really so stable, the defect would usually cost less."], "on HSE06": ["Our DFT code then relaxed the perfect cell and three of the defect's structures in HSE06, on the same lattice but without dispersion forces. The perfect cell's atoms moved by up to 0.03 Å, which gained 0.08 eV, and the defect's structures were given the same moves beforehand. The valence-band top and the gap of 0.73 eV are HSE06's by our DFT code for the crystal's own cell, whose atoms were relaxed likewise, but on a k-mesh and with its symmetry kept. That narrowed the gap by 0.03 eV.", "At each structure's end our DFT code searched for a lower electronic state, with the net spin free. The atoms were held in that search, so it can miss a state that is lower only once they have moved. For the states that count it found none more than 0.03 eV lower.", "With r²SCAN+rVV10, VASP also relaxed the states that are stable or nearly so in a larger supercell, of 100 atoms whose images lie 14.6 Å apart, and corrected them likewise. That changed their energies by +0.62 eV at 0 and +0.30 eV at −2. In that cell they and the perfect crystal were last relaxed with four k-points in place of one, which by itself changed their energies by up to 0.04 eV. HSE06 wasn't run in that cell, and its energies at those charges are given the same changes. A still larger cell might move a level by up to as much again, either way. Any other charge takes the change of the nearest one that was repeated.", "As the Fermi level rises through the gap, the defect's charge goes from 0 to −2. (0/−2) lies 0.22 eV above the valence-band top and 0.51 eV below the conduction-band bottom. It takes more than one electron at once (negative U), and there the charge −1 lies 0.22 eV higher by a hydrogen-like estimate. No positive state was found to be stable in the gap.", "Counting from the valence-band top, the study from r²SCAN+rVV10's energies, in HSE06's gap of 0.76 eV on r²SCAN's structure, has (0/−2) at 0.22 eV.", "At a charge of −2, it has 1 As at 3.20 Å and 7 Te at 3.30 to 3.52 Å, where As had 5 Te at 2.62 to 3.31 Å, and lies 0.9 Å off the site. At a charge of 0, it has 6 Te at 3.30 to 3.78 Å and 1 As at 3.41 Å, where As had 5 Te at 2.62 to 3.31 Å (of which 1 Te is now 4.30 Å away), and lies 0.6 Å off the site, and one Te atom has moved 1.5 Å away from the defect's site, and two Te have formed a bond of 2.66 Å.", "The defect's own relaxation in HSE06 gained 0.05 eV at 0 and 0.03 eV at −2.", "At a charge of 0 at least one starting structure didn't settle, or moved atoms too far out for this cell, and is left out. The search stops at a charge of +1, though the defect may have more electrons to lose. So a level may be missing where the Fermi level is low. Runs beyond it were made, but some didn't settle or moved atoms too far out for this cell.", "These further numbers aren't settled. A state at a charge of +1 isn't counted, since a carrier is held only weakly or loosely, and a distortion that wasn't calculated might trap it. If it is counted, then by HSE06's own states, at +1, 0 and −2, (+1/0) lies 0.08 eV above the valence-band top. The energy of so spread a hole depends on the cell. At its one k-point, the perfect crystal's highest filled level lies 0.17 eV below the valence-band top, and the hole gains up to 0.09 eV by exchange with itself."], "on DD-RSH-CAM": ["Our DFT code then relaxed the perfect cell and three of the defect's structures in DD-RSH-CAM, on the same lattice but without dispersion forces. The perfect cell's atoms moved by up to 0.02 Å, which gained 0.01 eV, and the defect's structures were given the same moves beforehand. The valence-band top and the gap of 0.60 eV are DD-RSH-CAM's by our DFT code for the crystal's own cell, whose atoms were relaxed likewise, but on a k-mesh and with its symmetry kept. That hardly changed the gap. DD-RSH-CAM's share of exact exchange falls from 100% at short range to 3% at long range, which is the inverse of the crystal's electronic permittivity, and is half way between at 0.4 Å.", "At each structure's end our DFT code searched for a lower electronic state, with the net spin free. The atoms were held in that search, so it can miss a state that is lower only once they have moved. For the states that count it found none more than 0.03 eV lower.", "With r²SCAN+rVV10, VASP also relaxed the states that are stable or nearly so in a larger supercell, of 100 atoms whose images lie 14.6 Å apart, and corrected them likewise. That changed their energies by +0.62 eV at 0 and +0.30 eV at −2. In that cell they and the perfect crystal were last relaxed with four k-points in place of one, which by itself changed their energies by up to 0.04 eV. DD-RSH-CAM wasn't run in that cell, and its energies at those charges are given the same changes. A still larger cell might move a level by up to as much again, either way. Any other charge takes the change of the nearest one that was repeated.", "As the Fermi level rises through the gap, the defect's charge goes from 0 to −2. (0/−2) lies 0.18 eV above the valence-band top and 0.43 eV below the conduction-band bottom. It takes more than one electron at once (negative U), and there the charge −1 lies 0.17 eV higher by a hydrogen-like estimate. No positive state was found to be stable in the gap.", "Counting from the valence-band top, the study from r²SCAN+rVV10's energies, in HSE06's gap of 0.8 eV, has (0/−2) at 0.22 eV. That puts (0/−2) 0.54 eV below HSE06's conduction-band bottom.", "The defect's own relaxation in DD-RSH-CAM gained 0.02 eV at 0 and 0.02 eV at −2.", "At a charge of 0 at least one starting structure didn't settle, or moved atoms too far out for this cell, and is left out. The search stops at a charge of +1, though the defect may have more electrons to lose. So a level may be missing where the Fermi level is low. Runs beyond it were made, but some didn't settle or moved atoms too far out for this cell.", "These further numbers aren't settled. A state at a charge of +1 isn't counted, since a carrier is held only weakly or loosely, and a distortion that wasn't calculated might trap it. If it is counted, then by DD-RSH-CAM's own states, at +1, 0 and −2, (+1/0) lies 0.06 eV above the valence-band top. The energy of so spread a hole depends on the cell. At its one k-point, the perfect crystal's highest filled level lies 0.16 eV below the valence-band top, and the hole gains up to 0.06 eV by exchange with itself."]}, "run_times": ["HSE06 single point, with a search for lower states, in our DFT code (50 atoms): 183 s on 8 vCPUs (AMD EPYC).", "HSE06 relaxation, with a search for lower states, in our DFT code, 4 runs (50 atoms): 180 to 1,067 s each on 8 vCPUs (AMD EPYC, Intel Xeon).", "HSE06 band edges of the host in our DFT code (10 atoms): 23 s on 16 vCPUs (AMD EPYC).", "HSE06 relaxation of the host's own cell in our DFT code (10 atoms): 131 s on 8 vCPUs (Intel Xeon).", "HSE06 band edges of the host in our DFT code (10 atoms): 117 s on 8 vCPUs (Intel Xeon).", "DD-RSH-CAM single point, with a search for lower states, in our DFT code (50 atoms): 211 s on 8 vCPUs (AMD EPYC).", "DD-RSH-CAM relaxation, with a search for lower states, in our DFT code, 4 runs (50 atoms): 169 to 841 s each on 8 vCPUs (AMD EPYC).", "DD-RSH-CAM band edges of the host in our DFT code (10 atoms): 25 s on 16 vCPUs (AMD EPYC).", "DD-RSH-CAM relaxation of the host's own cell in our DFT code (10 atoms): 118 s on 8 vCPUs (Intel Xeon).", "DD-RSH-CAM band edges of the host in our DFT code (10 atoms): 53 s on 8 vCPUs (AMD EPYC).", "HSE06 single point of a reference in our DFT code, 2 runs (1 to 2 atoms): 9 to 28 s each on 8 vCPUs (AMD EPYC).", "r²SCAN+rVV10 single point, with a search for lower states, in our DFT code, 3 runs (50 atoms): 49 to 120 s each on 8 vCPUs (AMD EPYC, Intel Xeon).", "r²SCAN+rVV10 single point of a reference in our DFT code, 2 runs (1 to 2 atoms): 4 to 8 s each on 8 vCPUs (AMD EPYC, Intel Xeon)."]}